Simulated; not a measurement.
{"formula": "CoAl", "space_group": "Pm-3m", "property": "the elastic constants, and the bulk, shear and Young's moduli, in a hybrid", "method": {"name": "small strains in a hybrid, starting from the crystal as relaxed in HSEsol", "program": "dft", "run_in": "HSEsol", "in_general": "The crystal is strained slightly along each independent direction, in the hybrid that relaxed it and its own magnetic order. Each cell's atoms are relaxed on a coarse k-mesh, and r²SCAN's change of stress on a fine one corrects for that, except in a magnetic or correlated insulator, or where a strain nearly closes r²SCAN's gap. The moduli are Hill's means at 0 K. The DFT code relaxes the crystal and each strained cell's atoms, and gives the stresses. Our own scripts combine them and fit the constants.", "caveats": ["Those differ slightly, which adds to the error of any difference between the runs, and can by itself fail a check."]}, "caution": "Some of these results are doubtful; see the notes after them.", "structure": {"cell": {"a": 2.835}, "sites": [["Co", "1a", 0, 0, 0], ["Al", "1b", 0.5, 0.5, 0.5]], "relaxed_in": "HSEsol", "starting_structure": "a calculated one from the Open Quantum Materials Database"}, "values": {"bulk_modulus_in_GPa": 136, "shear_modulus_in_GPa": 140, "Young's_modulus_in_GPa": 312}, "notes_on_the_results": {"notes": ["The DFT code strained the relaxed crystal in HSEsol. Its largest moment is 1.14 μB. Its stresses are corrected for a coarse k-mesh by runs of r²SCAN. r²SCAN has next to no gap there, so that correction is rough. HSE06 is poor for d metals. In a magnetic alloy or element, HSEsol has several states of the d orbitals, and one of lower symmetry may lie below this one. In our tests in HSE06 one did in four of eight such metals, by 0.04 to 0.21 eV per atom.", "Elastic constants in GPa (atoms relaxed under strains of about 2%, averaged over magnetic domains): C₁₁ = 291, C₁₂ = 58.5, C₄₄ = 158.", "A polycrystal, by Hill's mean: bulk modulus 136 GPa, shear modulus 140 GPa, Young's modulus 312 GPa, Poisson's ratio 0.12.", "With 864 k-points on the coarse mesh in place of 512, the bulk and shear moduli are 132 and 137 GPa, and single strains' stiffnesses move by up to 5%.", "Held at the hybrid's lattice and not its own, and with its atoms relaxed, r²SCAN gives a bulk modulus of 177 GPa and a shear modulus of 137 GPa."], "on_the_method": {"caveats": ["The DFT code strained the relaxed crystal in HSEsol. Its largest moment is 1.14 μB. Its stresses are corrected for a coarse k-mesh by runs of r²SCAN.", "With 864 k-points on the coarse mesh in place of 512, the bulk and shear moduli are 132 and 137 GPa, and single strains' stiffnesses move by up to 5%.", "r²SCAN has next to no gap there, so that correction is rough. HSE06 is poor for d metals. In a magnetic alloy or element, HSEsol has several states of the d orbitals, and one of lower symmetry may lie below this one. In our tests in HSE06 one did in four of eight such metals, by 0.04 to 0.21 eV per atom."]}}, "run_times": {"this_calculation": ["r²SCAN relaxation in a fixed cell for the elastic constants, 10 runs (4 atoms, 9,025 k-points, spin-polarised, 1 step): 12 to 98 s each on 16 vCPUs, summing to 6.5 min.", "HSEsol relaxation in a fixed cell for the elastic constants, 5 runs (4 atoms, 512 k-points, spin-polarised, 1 step): 2.5 to 4.2 min each on 16 vCPUs, summing to 16 min.", "r²SCAN single point for the elastic constants, 18 runs (4 atoms, spin-polarised): from 4 s (512 k-points) to 14 s (864 k-points) on 4 vCPUs (AMD EPYC), summing to 2.2 min.", "r²SCAN single point for the elastic constants, 10 runs (4 atoms, 9,025 k-points, spin-polarised): 8 to 43 s each on 16 vCPUs, summing to 3.2 min.", "HSEsol single point for the elastic constants, 4 runs (4 atoms, 864 k-points, spin-polarised): 4.3 to 6.1 min each on 16 vCPUs (AMD EPYC), summing to 22 min.", "Together these used 13 vCPU-hours."]}}